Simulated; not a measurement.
{"formula": "Ti3SiN", "space_group": "Cmcm", "property": "dilute substitutional solute", "of": {"solute": "Ca"}, "method": {"name": "r²SCAN supercell, relaxed in a fixed cell and corrected for its strain", "program": "dft", "known_error": "In pure non-magnetic metals, plain r²SCAN missed 22 measured heats of solution by 0.13 eV on average and up to 0.5, 32 changes of volume by 0.6 Å³ and up to 3.8, with transition metals' the worst, and 18 bindings with a vacancy by 0.07 eV and up to 0.2, and all three heats at saturation were 0.3 to 0.7 eV too high; no compound was checked."}, "notes": ["One atom of Ca took the place of one of Ti or Si or N in a supercell of 60 atoms that repeats every 9.4 Å, and the atoms were relaxed in the fixed cell. Each of four unlike sites was calculated.", "An element's sites are numbered in the order in which the structure lists them."], "caution": "Some of these results are doubtful; see the notes after them.", "values": {"replaces": "Ti", "site": ["Ti", "4c", 0, 0.0503, 0.25], "heat_of_solution_from_its_element_eV": 2.13, "chemical_potential_of_the_replaced_atom_for_that_heat_from_its_element_eV": -0.84, "heat_of_solution_at_saturation_eV": 2.52, "change_of_volume_Å3_per_solute_atom": 10.0}, "structure": {"cell": {"a": 3.123, "b": 10.369, "c": 8.037}, "sites": [["Ti", "4c", 0, 0.0503, 0.25], ["Ti", "8f", 0, 0.37, 0.0483], ["Si", "4c", 0, 0.7458, 0.25], ["N", "4a", 0, 0, 0]], "relaxed_in": "r²SCAN", "starting_structure": "a calculated one, made by putting other elements into a structure from the Materials Project or the Crystallography Open Database and relaxing it with the learned potential PET-OMat"}, "ground_state": {"method": "r²SCAN", "program": "dft", "energy_above_hull_meV_per_atom": 0, "magnetic_order": "none"}, "notes_on_the_results": {"notes": ["Its heat of solution on Ti1 is 2.13 eV, counted from fcc Ca (space group Fm-3m). That is for the growth of the host that favours the solute most, with a chemical potential, counted from the element at 0 K, of −0.84 eV for Ti, in equilibrium with solid Ti₆N₅ from Alexandria and solid Ti₅Si₃N (structure by analogy). The heat would be 2.14 eV on Ti2, 3.57 eV on Si and 7.44 eV on N, in the growth that favours each. So those differences needn't be site preferences. The Ca prefers the site of Ti1 to that of Si by 2.57 eV where the host is grown poorest in Ti, and the site of Ti1 to that of Si by 0.68 eV where it is poorest in Si or N. At saturation the heat on Ti1 is 2.52 eV, with chemical potentials, counted from the elements at 0 K, of −0.39 eV for Ca and −0.84 eV for Ti, in equilibrium with solid Ti₆N₅ from Alexandria, solid Ca₂Si from the Materials Project and solid Ca₅Si₃ from the Materials Project. That heat depends on how stable solid Ti₆N₅ really is, for which only a predicted structure was used. The higher the heat at saturation, the less dissolves.", "With the Ca on Ti1, relaxing moves the nearest atoms: 2 N by 0.16 Å outwards. The Ca ends 0.04 Å off the site, and as nearest neighbours has 2 N at 2.23 Å. By the cell's stress and the host's bulk modulus, each atom of Ca would swell the crystal by 10.0 Å³, or 76% of a mean atom's volume. For the fixed cell's strain, 0.05 eV has been taken off its energy there. For a large misfit, larger cells changed the heats by up to 0.2 eV in our three tests, and may change them by more. This state has no moments, and no run started with one on the solute.", "On Ti2 the Ca would change the volume by +10.4 Å³, and has 2 N at 2.26 Å and 2 Si at 2.68 Å. On Si it would change the volume by +11.9 Å³, and has 9 Ti at 2.73 to 3.26 Å and 2 Si at 3.03 Å. On N it would change the volume by +19.5 Å³, ends 0.91 Å off the site, and has 3 Ti at 2.17 to 2.24 Å.", "No site between the atoms was calculated. Each cell was relaxed again after the Ca had been pushed 0.3 Å off its place, so that no symmetry could hold it. That lowered the cell's energy by 0.49 eV for the lone Ca on N, and the results above are for that form. A lower form may still have been missed. Zero-point motion and the entropy of vibrations are left out."]}, "run_times": {"this_property": ["Choice of a supercell: 4 s on 16 vCPUs (AMD EPYC).", "r²SCAN single point, 13 runs: from 11 s (10 atoms, 1,080 k-points) to 6.3 min (60 atoms, 180 k-points) on 16 vCPUs, summing to 27 min.", "r²SCAN relaxation in a fixed cell, 13 runs (60 atoms, 3×3×3 k-mesh): from 36 s to 2.0 min (both of those: 5 steps) on 16 vCPUs, summing to 16 min.", "Together these used 12 vCPU-hours.", "Its runs, timed or not, include those on the perfect crystal, but not any shared ones behind its elements' energies and its competing phases."]}}